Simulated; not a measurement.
{"material": "amorphous La₀.₆Al₀.₄O₁.₅ on InGaSb₂", "family": "amorphous insulators on silicon, germanium and other cubic channels", "design": {"channel": "InGaSb2", "host": "La", "guest": "Al", "share": 0.4, "nitrogen": 0}, "what": "one periodic stack of amorphous La₀.₆Al₀.₄O₁.₅ and InGaSb₂(001), with two interfaces", "formula": "Al26Ga24In24La40O111Sb40", "method": "A stack is periodic, with two abrupt interfaces on InGaSb₂(001), and has no native oxide, interlayer, hydrogen or fixed charge. Both of the channel's faces end in Ga and In. The insulator has just enough extra anions to take the electrons of the faces' cut bonds. The channel is an unstrained, ordered cell of eight atoms, and not a random alloy. The insulator was melted and quenched between the faces by the learned potential PET-MAD, with every mass set to 25 u, under restraints that keep the channel whole, its back bonds free of anions, the anions apart and the film unpolarised. Then r²SCAN relaxed it for up to about eight steps at one k-point, with the channel's inner planes held, and lined up the two sides by the potentials at their atoms. The insulator's edges are medians over 6 cells of the glass alone, which PET-MAD quenched and r²SCAN relaxed. They are from PBE0 with 1/ε∞ of exact exchange, in one snapshot of PET-MAD's zero-point and 300 K vibrations. The channel's edges are HSE06's at r²SCAN's lattice, with the valence edge raised as spin–orbit coupling raises r²SCAN's. The code is our DFT code, but for the channel's lattice and spin–orbit shift and the glass's ε∞, which are VASP's.", "check_against_measurements": {"summary": "This method failed its check, against internal photoemission from one group on 12 channels and photoemission from seven groups on silicon. Between channels, a change in the insulator's conduction edge over the channel's valence edge was 0.68 eV off (root mean square), where 0.5 was allowed and predicting no change gives 0.70. A change of insulator was 0.69 eV off for electrons, against 0.64, and 0.87 for holes, against 0.92. Without silica, both were about twice as far off as predicting no change. Against internal photoemission, the conduction edges of insulators other than silica lay 0.5 eV too low on silicon, on average, and 0.5 eV too high on germanium. Barriers for holes were 0.7 eV too high on average, and Al₂O₃'s and HfO₂'s on silicon 0.9 to 2.3 eV too high. Nine of the alloy channels weren't compared, SiGe among them. The channel's gap, which the barrier for electrons subtracts, is unchecked, as are the density, the permittivity and the bonds.", "properties": {}}, "caveats": ["The potential feels no long-range field, and it sets where the ions near the interface end up, and so the interface's dipole. Melting eight pairs again in r²SCAN moved their mean barriers by up to 0.7 eV, and the standard errors leave that out.", "A stack has a gap if r²SCAN gives it over 0.3 eV at its one k-point. The others are averaged in, and the mean is unsound if they are the majority.", "By our own rule, a cell is partly crystallised if its cations' strongest Bragg peak is over half a perfect crystal's. Glassy ones have 0.15 to 0.4 of it, and some lie between.", "The hybrid's gaps of these glasses can miss those of real films by about 2 eV either way. Silica's is 9.9 eV against a measured 8.9 (Afanas'ev and Stesmans, 2000)."], "caution": "Some of these results are doubtful; see the notes after them.", "this_stack": {"electron_barrier_ev": 2.784, "hole_barrier_ev": 3.062, "r2scan_gap_at_one_k_point_ev": 1.157}, "mean_of_all_stacks": {"electron_barrier_ev": 2.95, "hole_barrier_ev": 2.897, "percent_with_a_gap": 100.0}, "partly_crystallised": false, "strongest_bragg_peak_of_the_cations": 0.195, "mean_atom_of_the_channel_faces": {"bonds_to_insulator_anions": 2.125, "bonds_to_insulator_cations": 0.0, "bonds_along_the_face": 0.0, "share_with_under_four_bonds": 0.0}, "largest_force_left_ev_angstrom": 0.06, "quench_ps": 14.4, "structure_from_learned_potential": {"lattice_angstrom": [[12.697, 0.0, 0.0], [0.0, 12.697, 0.0], [0.0, 0.0, 34.296]], "sites_fractional": [["Ga", 0.017, 0.0262, 0.4705], ["In", 0.2248, 0.1972, 0.4478], ["Ga", 0.0453, 0.5044, 0.4545], ["In", 0.2243, 0.7278, 0.4549], ["Ga", 0.4788, 0.993, 0.4743], ["In", 0.7258, 0.2478, 0.4749], ["Ga", 0.5327, 0.5155, 0.4576], ["In", 0.7307, 0.7261, 0.4543], ["Sb", 0.1298, 0.3659, 0.4087], ["Sb", 0.3945, 0.1036, 0.4137], ["Sb", 0.1062, 0.8836, 0.4183], ["Sb", 0.3917, 0.6289, 0.4168], ["Sb", 0.6213, 0.3657, 0.4152], ["Sb", 0.88, 0.1367, 0.4248], ["Sb", 0.616, 0.889, 0.4212], ["Sb", 0.8942, 0.6182, 0.4144], ["Ga", 0.9919, 0.2462, 0.3703], ["In", 0.2454, 0.9912, 0.369], ["Ga", 0.0003, 0.7535, 0.3698], ["In", 0.2607, 0.5085, 0.3686], ["Ga", 0.4989, 0.2483, 0.3694], ["In", 0.7552, 0.0062, 0.3731], ["Ga", 0.5049, 0.7594, 0.3718], ["In", 0.7511, 0.497, 0.3696], ["Sb", 0.1164, 0.125, 0.3239], ["Sb", 0.3836, 0.375, 0.3239], ["Sb", 0.1164, 0.625, 0.3239], ["Sb", 0.3836, 0.875, 0.3239], ["Sb", 0.6164, 0.125, 0.3239], ["Sb", 0.8836, 0.375, 0.3239], ["Sb", 0.6164, 0.625, 0.3239], ["Sb", 0.8836, 0.875, 0.3239], ["Ga", 0.0, 0.0, 0.2777], ["In", 0.25, 0.25, 0.2777], ["Ga", 0.0, 0.5, 0.2777], ["In", 0.25, 0.75, 0.2777], ["Ga", 0.5, 0.0, 0.2777], ["In", 0.75, 0.25, 0.2777], ["Ga", 0.5, 0.5, 0.2777], ["In", 0.75, 0.75, 0.2777], ["Sb", 0.1164, 0.375, 0.2314], ["Sb", 0.3836, 0.125, 0.2314], ["Sb", 0.1164, 0.875, 0.2314], ["Sb", 0.3836, 0.625, 0.2314], ["Sb", 0.6164, 0.375, 0.2314], ["Sb", 0.8836, 0.125, 0.2314], ["Sb", 0.6164, 0.875, 0.2314], ["Sb", 0.8836, 0.625, 0.2314], ["Ga", 0.0, 0.25, 0.1851], ["In", 0.25, 0.0, 0.1851], ["Ga", 0.0, 0.75, 0.1851], ["In", 0.25, 0.5, 0.1851], ["Ga", 0.5, 0.25, 0.1851], ["In", 0.75, 0.0, 0.1851], ["Ga", 0.5, 0.75, 0.1851], ["In", 0.75, 0.5, 0.1851], ["Sb", 0.1164, 0.125, 0.1388], ["Sb", 0.3836, 0.375, 0.1388], ["Sb", 0.1164, 0.625, 0.1388], ["Sb", 0.3836, 0.875, 0.1388], ["Sb", 0.6164, 0.125, 0.1388], ["Sb", 0.8836, 0.375, 0.1388], ["Sb", 0.6164, 0.625, 0.1388], ["Sb", 0.8836, 0.875, 0.1388], ["Ga", 0.0069, 0.9918, 0.0937], ["In", 0.252, 0.2512, 0.0892], ["Ga", 0.9936, 0.5043, 0.0924], ["In", 0.2417, 0.7571, 0.092], ["Ga", 0.5004, 0.0004, 0.0914], ["In", 0.754, 0.2472, 0.0938], ["Ga", 0.4956, 0.5005, 0.0951], ["In", 0.751, 0.7512, 0.0925], ["Sb", 0.1177, 0.3875, 0.0433], ["Sb", 0.3972, 0.1295, 0.0391], ["Sb", 0.1012, 0.8663, 0.0407], ["Sb", 0.3872, 0.632, 0.0509], ["Sb", 0.6102, 0.3679, 0.0504], ["Sb", 0.8923, 0.1207, 0.0511], ["Sb", 0.6249, 0.8844, 0.0459], ["Sb", 0.8902, 0.6374, 0.0451], ["Ga", 0.0186, 0.2297, 0.0048], ["In", 0.2308, 0.0168, 0.0034], ["Ga", 0.9578, 0.7854, 0.9783], ["In", 0.2556, 0.5248, 0.0009], ["Ga", 0.5607, 0.2317, 0.9944], ["In", 0.7784, 0.9937, 0.9993], ["Ga", 0.5112, 0.7465, 0.005], ["In", 0.7065, 0.5381, 0.0157], ["O", 0.6776, 0.5852, 0.8875], ["O", 0.1217, 0.6111, 0.4805], ["Al", 0.3232, 0.3899, 0.8328], ["La", 0.9348, 0.6276, 0.5196], ["O", 0.5257, 0.7637, 0.8373], ["La", 0.5377, 0.9411, 0.8077], ["La", 0.7936, 0.3886, 0.5758], ["O", 0.7133, 0.1164, 0.5131], ["La", 0.7148, 0.6999, 0.8308], ["Al", 0.4569, 0.3769, 0.687], ["O", 0.0784, 0.6467, 0.5594], ["La", 0.7794, 0.951, 0.8812], ["O", 0.3513, 0.1475, 0.7594], ["O", 0.4469, 0.0916, 0.8324], ["La", 0.6536, 0.6556, 0.5465], ["O", 0.1786, 0.3825, 0.8551], ["O", 0.5932, 0.2518, 0.5707], ["O", 0.5526, 0.7068, 0.6993], ["O", 0.8058, 0.5547, 0.5551], ["O", 0.7788, 0.48, 0.8264], ["O", 0.8222, 0.8374, 0.9809], ["O", 0.8047, 0.7538, 0.5089], ["O", 0.1058, 0.1363, 0.4848], ["La", 0.0632, 0.7782, 0.7093], ["La", 0.2428, 0.9825, 0.7474], ["O", 0.232, 0.8614, 0.6947], ["O", 0.9583, 0.3057, 0.5717], ["O", 0.3358, 0.4459, 0.9556], ["La", 0.9823, 0.4212, 0.8502], ["Al", 0.6642, 0.6931, 0.7302], ["O", 0.0031, 0.4054, 0.7798], ["O", 0.8516, 0.7206, 0.785], ["Al", 0.5051, 0.778, 0.8893], ["O", 0.5117, 0.3007, 0.951], ["La", 0.0861, 0.3116, 0.5228], ["O", 0.3612, 0.3382, 0.8843], ["O", 0.4134, 0.333, 0.553], ["O", 0.4694, 0.4343, 0.4965], ["O", 0.6534, 0.1766, 0.6471], ["O", 0.4134, 0.6209, 0.6331], ["O", 0.2191, 0.9415, 0.813], ["La", 0.8429, 0.9147, 0.762], ["O", 0.2402, 0.4694, 0.5226], ["O", 0.7561, 0.6286, 0.6955], ["La", 0.3649, 0.6883, 0.701], ["O", 0.9292, 0.8626, 0.6015], ["La", 0.8064, 0.793, 0.6493], ["Al", 0.547, 0.2371, 0.6203], ["O", 0.276, 0.0111, 0.6262], ["La", 0.3767, 0.4531, 0.6013], ["La", 0.047, 0.0361, 0.9343], ["O", 0.0827, 0.0089, 0.8674], ["Al", 0.9865, 0.097, 0.8465], ["O", 0.8947, 0.8419, 0.7016], ["O", 0.2625, 0.3844, 0.7841], ["O", 0.9276, 0.4729, 0.6985], ["O", 0.9594, 0.0093, 0.8088], ["O", 0.9372, 0.2754, 0.9633], ["La", 0.5338, 0.4993, 0.9302], ["O", 0.4106, 0.776, 0.5671], ["O", 0.5227, 0.3637, 0.6415], ["Al", 0.9819, 0.6996, 0.8007], ["Al", 0.0768, 0.9226, 0.8132], ["O", 0.9363, 0.6427, 0.6465], ["La", 0.7116, 0.2068, 0.7158], ["O", 0.9814, 0.5953, 0.8341], ["O", 0.4133, 0.1159, 0.9179], ["O", 0.407, 0.8809, 0.8883], ["O", 0.3068, 0.6512, 0.7629], ["O", 0.2289, 0.2088, 0.6604], ["La", 0.1041, 0.8838, 0.5613], ["Al", 0.3417, 0.8382, 0.528], ["O", 0.0502, 0.509, 0.9069], ["O", 0.0893, 0.1153, 0.7342], ["O", 0.6239, 0.613, 0.4788], ["O", 0.2317, 0.9709, 0.9432], ["La", 0.7891, 0.2048, 0.9277], ["O", 0.8286, 0.768, 0.8819], ["O", 0.6691, 0.9426, 0.6508], ["O", 0.4993, 0.2755, 0.7174], ["Al", 0.3369, 0.7039, 0.6017], ["La", 0.1737, 0.5246, 0.7547], ["La", 0.1049, 0.5929, 0.6276], ["O", 0.6555, 0.601, 0.7687], ["O", 0.0429, 0.6519, 0.7583], ["O", 0.4154, 0.8716, 0.4876], ["O", 0.2524, 0.1872, 0.8284], ["O", 0.0407, 0.8479, 0.9405], ["La", 0.24, 0.5229, 0.9015], ["Al", 0.9447, 0.9944, 0.6174], ["O", 0.7109, 0.3667, 0.748], ["O", 0.7453, 0.5019, 0.9583], ["La", 0.8481, 0.505, 0.7651], ["O", 0.96, 0.2477, 0.6841], ["O", 0.1251, 0.1421, 0.9862], ["La", 0.5619, 0.4381, 0.7703], ["O", 0.4153, 0.8432, 0.6531], ["O", 0.2672, 0.5964, 0.5804], ["O", 0.2819, 0.2661, 0.4984], ["O", 0.0449, 0.2218, 0.8391], ["Al", 0.0141, 0.372, 0.6887], ["O", 0.0325, 0.8002, 0.8301], ["O", 0.6532, 0.8443, 0.5492], ["O", 0.6471, 0.0817, 0.8956], ["O", 0.6172, 0.0429, 0.5834], ["La", 0.0586, 0.2016, 0.6179], ["O", 0.8446, 0.396, 0.8975], ["La", 0.1272, 0.2568, 0.7739], ["Al", 0.2109, 0.3389, 0.6733], ["Al", 0.4592, 0.146, 0.7278], ["O", 0.6255, 0.3784, 0.8846], ["O", 0.6803, 0.3612, 0.5171], ["Al", 0.1966, 0.6056, 0.5325], ["O", 0.4226, 0.1746, 0.6171], ["O", 0.9251, 0.6596, 0.9505], ["O", 0.2674, 0.9492, 0.5426], ["O", 0.3289, 0.404, 0.6693], ["O", 0.5931, 0.6384, 0.9827], ["O", 0.4048, 0.0697, 0.6902], ["Al", 0.8492, 0.5499, 0.6676], ["La", 0.5279, 0.9893, 0.9411], ["O", 0.4897, 0.0865, 0.5171], ["O", 0.4994, 0.4919, 0.7097], ["O", 0.4454, 0.6616, 0.9074], ["O", 0.5598, 0.4879, 0.5728], ["La", 0.3202, 0.1338, 0.5554], ["O", 0.2272, 0.7839, 0.6172], ["O", 0.4434, 0.3108, 0.8139], ["La", 0.5396, 0.9108, 0.7044], ["O", 0.9797, 0.4524, 0.4986], ["Al", 0.7344, 0.4594, 0.8749], ["O", 0.5797, 0.083, 0.741], ["O", 0.2491, 0.7357, 0.5166], ["O", 0.7688, 0.4755, 0.6367], ["La", 0.5228, 0.2287, 0.8784], ["Al", 0.3319, 0.1183, 0.6507], ["O", 0.4264, 0.8919, 0.7575], ["La", 0.545, 0.8731, 0.6], ["Al", 0.5516, 0.3766, 0.5403], ["Al", 0.344, 0.3829, 0.5116], ["O", 0.0723, 0.8901, 0.7598], ["O", 0.1824, 0.6203, 0.687], ["O", 0.7155, 0.9079, 0.8201], ["La", 0.2838, 0.7864, 0.9392], ["O", 0.2068, 0.6326, 0.9595], ["O", 0.6505, 0.7129, 0.6151], ["O", 0.6503, 0.1269, 0.9778], ["O", 0.1005, 0.3943, 0.6453], ["O", 0.4429, 0.8345, 0.9709], ["O", 0.3453, 0.5276, 0.84], ["La", 0.9287, 0.4685, 0.9552], ["O", 0.1356, 0.3644, 0.7155], ["O", 0.8483, 0.0923, 0.7268], ["Al", 0.1686, 0.2466, 0.8631], ["O", 0.8842, 0.1165, 0.879], ["O", 0.8236, 0.0497, 0.6037], ["O", 0.1853, 0.1821, 0.9065], ["O", 0.1859, 0.2409, 0.5725], ["Al", 0.9741, 0.116, 0.7049], ["O", 0.9896, 0.0438, 0.6614], ["Al", 0.283, 0.8864, 0.6477], ["La", 0.3194, 0.2605, 0.9459], ["Al", 0.6028, 0.1278, 0.5438], ["La", 0.283, 0.0227, 0.8742], ["La", 0.5999, 0.5662, 0.6507], ["La", 0.3401, 0.7035, 0.8267], ["La", 0.797, 0.9393, 0.5372], ["Al", 0.3777, 0.1889, 0.8063], ["O", 0.8515, 0.0412, 0.9477], ["La", 0.0207, 0.7064, 0.8912], ["O", 0.0455, 0.0384, 0.5857], ["O", 0.6196, 0.8394, 0.9093], ["O", 0.9776, 0.9389, 0.5108], ["O", 0.2192, 0.7031, 0.8791], ["Al", 0.6993, 0.0591, 0.6247], ["O", 0.678, 0.8287, 0.7415], ["La", 0.7427, 0.7013, 0.9391]]}, "structure_after_r2scan": {"lattice_angstrom": [[12.697, 0.0, 0.0], [0.0, 12.697, 0.0], [0.0, 0.0, 34.296]], "sites_fractional": [["Ga", 0.0176, 0.0238, 0.469], ["In", 0.2239, 0.1974, 0.4475], ["Ga", 0.0447, 0.5029, 0.4531], ["In", 0.2238, 0.7269, 0.4549], ["Ga", 0.4786, 0.9901, 0.4735], ["In", 0.7251, 0.2458, 0.4747], ["Ga", 0.5316, 0.5126, 0.4566], ["In", 0.7311, 0.7212, 0.4536], ["Sb", 0.1296, 0.3648, 0.4076], ["Sb", 0.3952, 0.1061, 0.4139], ["Sb", 0.108, 0.8819, 0.4175], ["Sb", 0.3909, 0.6293, 0.4169], ["Sb", 0.6212, 0.363, 0.4146], ["Sb", 0.88, 0.1367, 0.4246], ["Sb", 0.6154, 0.8848, 0.4214], ["Sb", 0.8945, 0.6178, 0.4132], ["Ga", 0.9911, 0.2453, 0.3698], ["In", 0.2477, 0.9929, 0.3691], ["Ga", 0.0003, 0.7536, 0.3691], ["In", 0.2612, 0.5083, 0.3685], ["Ga", 0.4984, 0.2486, 0.3689], ["In", 0.7537, 0.0051, 0.3736], ["Ga", 0.5036, 0.7581, 0.3712], ["In", 0.7508, 0.4956, 0.3695], ["Sb", 0.1164, 0.125, 0.3239], ["Sb", 0.3836, 0.375, 0.3239], ["Sb", 0.1164, 0.625, 0.3239], ["Sb", 0.3836, 0.875, 0.3239], ["Sb", 0.6164, 0.125, 0.3239], ["Sb", 0.8836, 0.375, 0.3239], ["Sb", 0.6164, 0.625, 0.3239], ["Sb", 0.8836, 0.875, 0.3239], ["Ga", 0.0, 0.0, 0.2777], ["In", 0.25, 0.25, 0.2777], ["Ga", 0.0, 0.5, 0.2777], ["In", 0.25, 0.75, 0.2777], ["Ga", 0.5, 0.0, 0.2777], ["In", 0.75, 0.25, 0.2777], ["Ga", 0.5, 0.5, 0.2777], ["In", 0.75, 0.75, 0.2777], ["Sb", 0.1164, 0.375, 0.2314], ["Sb", 0.3836, 0.125, 0.2314], ["Sb", 0.1164, 0.875, 0.2314], ["Sb", 0.3836, 0.625, 0.2314], ["Sb", 0.6164, 0.375, 0.2314], ["Sb", 0.8836, 0.125, 0.2314], ["Sb", 0.6164, 0.875, 0.2314], ["Sb", 0.8836, 0.625, 0.2314], ["Ga", 0.0, 0.25, 0.1851], ["In", 0.25, 0.0, 0.1851], ["Ga", 0.0, 0.75, 0.1851], ["In", 0.25, 0.5, 0.1851], ["Ga", 0.5, 0.25, 0.1851], ["In", 0.75, 0.0, 0.1851], ["Ga", 0.5, 0.75, 0.1851], ["In", 0.75, 0.5, 0.1851], ["Sb", 0.1164, 0.125, 0.1388], ["Sb", 0.3836, 0.375, 0.1388], ["Sb", 0.1164, 0.625, 0.1388], ["Sb", 0.3836, 0.875, 0.1388], ["Sb", 0.6164, 0.125, 0.1388], ["Sb", 0.8836, 0.375, 0.1388], ["Sb", 0.6164, 0.625, 0.1388], ["Sb", 0.8836, 0.875, 0.1388], ["Ga", 0.0054, 0.9933, 0.0936], ["In", 0.2504, 0.2536, 0.0893], ["Ga", 0.9931, 0.5044, 0.0926], ["In", 0.2406, 0.7583, 0.0921], ["Ga", 0.4984, 0.0018, 0.0915], ["In", 0.7519, 0.2498, 0.0937], ["Ga", 0.4957, 0.4998, 0.095], ["In", 0.7508, 0.752, 0.0928], ["Sb", 0.1159, 0.3885, 0.0437], ["Sb", 0.3927, 0.1301, 0.0403], ["Sb", 0.0994, 0.867, 0.0413], ["Sb", 0.3868, 0.6329, 0.0518], ["Sb", 0.6101, 0.3705, 0.0494], ["Sb", 0.8885, 0.1204, 0.0518], ["Sb", 0.6236, 0.8854, 0.0475], ["Sb", 0.8892, 0.6361, 0.0459], ["Ga", 0.0133, 0.2319, 0.0057], ["In", 0.2254, 0.0205, 0.0032], ["Ga", 0.952, 0.7862, 0.9794], ["In", 0.2539, 0.5285, 0.0014], ["Ga", 0.5537, 0.2311, 0.9949], ["In", 0.7731, 0.9952, 0.9999], ["Ga", 0.509, 0.7505, 0.0061], ["In", 0.7042, 0.5425, 0.0149], ["O", 0.6778, 0.5868, 0.885], ["O", 0.1217, 0.609, 0.4794], ["Al", 0.3189, 0.3937, 0.8323], ["La", 0.9333, 0.6239, 0.5185], ["O", 0.5187, 0.7677, 0.8367], ["La", 0.5329, 0.9444, 0.8053], ["La", 0.79, 0.3849, 0.5758], ["O", 0.7091, 0.1141, 0.5123], ["La", 0.7108, 0.7063, 0.8294], ["Al", 0.4546, 0.3773, 0.6858], ["O", 0.0754, 0.6433, 0.5585], ["La", 0.7751, 0.9557, 0.8803], ["O", 0.347, 0.1486, 0.7589], ["O", 0.4446, 0.0946, 0.8315], ["La", 0.6543, 0.6522, 0.5455], ["O", 0.1756, 0.3841, 0.8556], ["O", 0.5901, 0.2504, 0.5697], ["O", 0.5499, 0.7081, 0.6983], ["O", 0.8051, 0.5513, 0.5543], ["O", 0.7775, 0.4713, 0.8249], ["O", 0.8163, 0.8375, 0.9829], ["O", 0.8047, 0.7504, 0.5074], ["O", 0.1052, 0.1341, 0.4836], ["La", 0.0611, 0.7753, 0.7093], ["La", 0.2403, 0.9823, 0.7461], ["O", 0.2283, 0.862, 0.6933], ["O", 0.9559, 0.3054, 0.5714], ["O", 0.333, 0.4487, 0.9567], ["La", 0.9804, 0.4234, 0.8496], ["Al", 0.6611, 0.6943, 0.729], ["O", 0.0016, 0.407, 0.7797], ["O", 0.8496, 0.73, 0.7853], ["Al", 0.5008, 0.7809, 0.8886], ["O", 0.5094, 0.3025, 0.9515], ["La", 0.0826, 0.3093, 0.5221], ["O", 0.3611, 0.3474, 0.8845], ["O", 0.4116, 0.3329, 0.5523], ["O", 0.4678, 0.4331, 0.4957], ["O", 0.6482, 0.1751, 0.6461], ["O", 0.4111, 0.6233, 0.6318], ["O", 0.2193, 0.9403, 0.8126], ["La", 0.8412, 0.9171, 0.7609], ["O", 0.2387, 0.4694, 0.5223], ["O", 0.7535, 0.6292, 0.6947], ["La", 0.3611, 0.691, 0.7001], ["O", 0.9231, 0.8653, 0.5995], ["La", 0.806, 0.7937, 0.6483], ["Al", 0.5428, 0.2369, 0.6192], ["O", 0.2696, 0.0134, 0.6252], ["La", 0.374, 0.4547, 0.6001], ["La", 0.0401, 0.0378, 0.9337], ["O", 0.0824, 0.0104, 0.8669], ["Al", 0.9855, 0.097, 0.846], ["O", 0.8943, 0.8424, 0.701], ["O", 0.2578, 0.3843, 0.784], ["O", 0.925, 0.4732, 0.698], ["O", 0.9583, 0.0082, 0.8088], ["O", 0.9288, 0.2779, 0.9653], ["La", 0.5318, 0.5004, 0.9297], ["O", 0.4079, 0.7764, 0.5657], ["O", 0.5199, 0.3636, 0.6404], ["Al", 0.9782, 0.7022, 0.801], ["Al", 0.0768, 0.9221, 0.8128], ["O", 0.9347, 0.6438, 0.6465], ["La", 0.7077, 0.2065, 0.7149], ["O", 0.9706, 0.5987, 0.8345], ["O", 0.4096, 0.12, 0.9176], ["O", 0.4025, 0.8833, 0.8895], ["O", 0.3002, 0.6555, 0.7621], ["O", 0.226, 0.2105, 0.6598], ["La", 0.1017, 0.8856, 0.5604], ["Al", 0.3384, 0.8387, 0.527], ["O", 0.047, 0.5133, 0.907], ["O", 0.0851, 0.115, 0.7331], ["O", 0.6232, 0.6096, 0.4775], ["O", 0.2274, 0.9735, 0.9436], ["La", 0.7838, 0.2067, 0.928], ["O", 0.8248, 0.7744, 0.8819], ["O", 0.6685, 0.9414, 0.6496], ["O", 0.4951, 0.2759, 0.7166], ["Al", 0.3337, 0.7047, 0.6002], ["La", 0.1698, 0.5251, 0.7542], ["La", 0.1019, 0.5921, 0.6273], ["O", 0.6535, 0.6043, 0.7684], ["O", 0.036, 0.6493, 0.7588], ["O", 0.41, 0.8711, 0.486], ["O", 0.2503, 0.1901, 0.8287], ["O", 0.0324, 0.8513, 0.9415], ["La", 0.2379, 0.5259, 0.9016], ["Al", 0.9384, 0.9973, 0.6152], ["O", 0.7093, 0.3663, 0.7467], ["O", 0.7378, 0.5061, 0.9574], ["La", 0.8468, 0.5051, 0.7644], ["O", 0.9588, 0.2487, 0.6832], ["O", 0.1174, 0.1431, 0.9865], ["La", 0.5604, 0.4392, 0.7689], ["O", 0.4131, 0.8471, 0.6522], ["O", 0.2642, 0.5972, 0.5796], ["O", 0.2802, 0.266, 0.4978], ["O", 0.0413, 0.2228, 0.8385], ["Al", 0.012, 0.3733, 0.6876], ["O", 0.0354, 0.7993, 0.8302], ["O", 0.6533, 0.8424, 0.5476], ["O", 0.644, 0.089, 0.8955], ["O", 0.6091, 0.0416, 0.5829], ["La", 0.0581, 0.2011, 0.6179], ["O", 0.8421, 0.3972, 0.8972], ["La", 0.1233, 0.2564, 0.7729], ["Al", 0.209, 0.3409, 0.6725], ["Al", 0.4542, 0.1469, 0.7268], ["O", 0.6247, 0.3794, 0.8852], ["O", 0.6776, 0.359, 0.5162], ["Al", 0.1938, 0.6044, 0.5319], ["O", 0.4188, 0.1741, 0.616], ["O", 0.9193, 0.6614, 0.9512], ["O", 0.2648, 0.9498, 0.5415], ["O", 0.3269, 0.4058, 0.6683], ["O", 0.5909, 0.6428, 0.9837], ["O", 0.3993, 0.0702, 0.6896], ["Al", 0.8469, 0.5506, 0.6672], ["La", 0.5239, 0.9935, 0.9401], ["O", 0.4863, 0.0846, 0.5159], ["O", 0.4976, 0.4923, 0.7085], ["O", 0.4457, 0.6644, 0.9085], ["O", 0.5595, 0.4881, 0.5717], ["La", 0.3178, 0.1345, 0.5542], ["O", 0.2257, 0.7856, 0.6161], ["O", 0.439, 0.314, 0.8137], ["La", 0.5374, 0.9123, 0.7029], ["O", 0.9792, 0.4494, 0.4966], ["Al", 0.7323, 0.4595, 0.8732], ["O", 0.5738, 0.083, 0.7407], ["O", 0.2457, 0.7357, 0.5163], ["O", 0.7672, 0.476, 0.6361], ["La", 0.5188, 0.2328, 0.8774], ["Al", 0.3279, 0.1193, 0.6497], ["O", 0.422, 0.8921, 0.7556], ["La", 0.5452, 0.8677, 0.5991], ["Al", 0.5493, 0.3761, 0.5394], ["Al", 0.3422, 0.383, 0.511], ["O", 0.0711, 0.8883, 0.7599], ["O", 0.1792, 0.6201, 0.6867], ["O", 0.71, 0.9124, 0.8195], ["La", 0.2825, 0.7897, 0.9398], ["O", 0.2047, 0.637, 0.9609], ["O", 0.6511, 0.7118, 0.6138], ["O", 0.6448, 0.1267, 0.9791], ["O", 0.0983, 0.3956, 0.6446], ["O", 0.4395, 0.8395, 0.973], ["O", 0.3362, 0.5328, 0.8387], ["La", 0.9225, 0.4703, 0.9536], ["O", 0.133, 0.3652, 0.7147], ["O", 0.8457, 0.0941, 0.7265], ["Al", 0.164, 0.2483, 0.8626], ["O", 0.8863, 0.1152, 0.8801], ["O", 0.8176, 0.0524, 0.6013], ["O", 0.1811, 0.1863, 0.9065], ["O", 0.184, 0.2414, 0.5718], ["Al", 0.9703, 0.1172, 0.7036], ["O", 0.9817, 0.0468, 0.6595], ["Al", 0.2804, 0.8887, 0.6464], ["La", 0.3158, 0.2641, 0.9452], ["Al", 0.5988, 0.1261, 0.543], ["La", 0.2804, 0.026, 0.8738], ["La", 0.5979, 0.5662, 0.6496], ["La", 0.3316, 0.7097, 0.8257], ["La", 0.7957, 0.9387, 0.5354], ["Al", 0.3739, 0.1916, 0.8055], ["O", 0.8443, 0.0417, 0.9481], ["La", 0.0169, 0.7089, 0.8915], ["O", 0.0414, 0.0394, 0.5843], ["O", 0.6151, 0.8429, 0.9088], ["O", 0.9757, 0.9383, 0.5091], ["O", 0.2154, 0.7047, 0.8803], ["Al", 0.6943, 0.0584, 0.6231], ["O", 0.6752, 0.8299, 0.7407], ["La", 0.7378, 0.7052, 0.9377]]}, "definitions": "The barrier for holes is the channel's valence edge less the insulator's, and that for electrons is the insulator's conduction edge less the channel's. By our own rule, the glass's valence edge passes over one filled level for every 20 anions, which in oxides usually puts it 0.2 to 0.7 eV under the highest, and with nitrogen can put it further. Its conduction edge passes over up to as many empty levels that are spread over fewer than ten atoms.", "notes_on_the_results": {"caveats": ["The channel has next to no gap in this calculation, and any that the real one has would lower the barrier for electrons."]}, "run_times": ["r²SCAN and HSE06 on the channel's crystal in our DFT code (8 atoms): 296 s on 16 vCPUs (Intel Xeon).", "melt, quench and vibrations of the glass with PET-MAD, 6 runs (100 atoms): 806 to 864 s each on 4 vCPUs (Intel Xeon).", "r²SCAN relaxation of the glass in our DFT code, 6 runs (100 atoms): 93 to 363 s each on 16 vCPUs (AMD EPYC, Intel Xeon).", "levels of the glass in our DFT code, once with HSE06 and twice with dielectric-dependent PBE0, 6 runs (100 atoms): 216 to 385 s each on 16 vCPUs (AMD EPYC).", "melt and quench of the insulator on the channel with PET-MAD, 10 runs (265 atoms): 784 to 1,376 s each on 16 vCPUs (AMD EPYC, Intel Xeon).", "r²SCAN relaxation of the stack in our DFT code, 10 runs (265 atoms): 485 to 908 s each on 16 vCPUs (AMD EPYC, Intel Xeon)."]}